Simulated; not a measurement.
{"formula": "Sc4GePTe2", "space_group": "P2/m", "property": "plasma frequency and Fermi velocity", "method": {"name": "r²SCAN", "program": "The DFT code and BoltzTraP2 26.3.1", "known_error": "In our tests on 28 metals, its plasma frequencies missed the measured ones by 13% in the median and were mostly too high, most of all in the magnets Fe and FeSn, at 1.7 and 2.6 times the measured."}, "notes": ["BoltzTraP2 interpolated the bands from 330 irreducible k-points. The sums over the Fermi surface are at 300 K, without spin–orbit coupling. The plasma frequency is Drude's, unscreened. All electrons are taken to have one mean free path λ, which isn't calculated. Correlations that make electrons heavier are left out."], "structure": {"cell": {"a": 6.861, "b": 3.961, "c": 7.041, "beta": 108.94}, "sites": [["Sc", "2m", 0.2653, 0, 0.7896], ["Sc", "2n", 0.2402, 0.5, 0.2143], ["Ge", "1a", 0, 0, 0], ["P", "1e", 0.5, 0.5, 0], ["Te", "1f", 0, 0.5, 0.5], ["Te", "1g", 0.5, 0, 0.5]], "relaxed_in": "r²SCAN", "starting_structure": "a calculated one from the Alexandria database"}, "values": {"plasma_frequency_eV": 3.22, "rms_fermi_velocity_1e5_m_per_s": 5.16, "resistivity_times_mean_free_path_1e-16_ohm_m2": 25.7, "lowest_plasma_frequency_eV": 2.49, "highest_plasma_frequency_eV": 3.64, "resistivity_times_mean_free_path_along_best_axis_1e-16_ohm_m2": 20.8, "resistivity_times_mean_free_path_along_worst_axis_1e-16_ohm_m2": 38.4}, "ground_state": {"method": "r²SCAN", "program": "dft", "energy_above_hull_meV_per_atom": 25, "magnetic_order": "none"}, "notes_on_the_results": {"notes": ["The plasma frequency is 3.64 eV along b, 3.41 at 2° from a and 2.49 at 2° from the normal to the ab plane, with a root mean square of 3.22. On their own k-mesh, these sums have 0.34 states per eV and atom at the Fermi level.", "The resistivity times λ is 20.8 × 10⁻¹⁶ Ω m² along b, 23.4 along a and 38.4 normal to the ab plane, with a harmonic mean of 25.7."]}, "run_times": {"this_property": ["r²SCAN single point with band energies, 3 runs (8 atoms, 250 k-points): from 9 s (bands at 113 k-points) to 14 s (bands at 320 k-points) on 16 vCPUs (AMD EPYC), summing to 33 s.", "BoltzTraP2, band interpolation and Boltzmann transport, 2 runs (8 atoms, 4 bands): 4 s (113 irreducible k-points) and 4 s (330 irreducible k-points) on 4 vCPUs (AMD EPYC).", "Together these used 9.3 vCPU-minutes."]}}